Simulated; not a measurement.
{"formula": "B2AsP", "space_group": "P-4m2", "property": "self-trapping of a carrier as a small polaron", "of": {"carrier": "hole"}, "method": {"name": "r²SCAN supercell at one k-point, searched from several distortions in PBEsol, with the carrier's self-interaction avoided by taking its energy from an orbital of the distorted, neutral cell and its forces from a run with a twentieth of it", "program": "VASP 6.6.1, with our DFT code for the permittivities", "known_error": "In 34 cases in oxides and halides, of which only three were free holes, it agreed with measurement on whether a carrier traps itself."}, "notes": ["A starting distortion around a single atom was calculated for B, As and P.", "The remaining notes are on the crystal's structure and ground state.", "The gap in r²SCAN is typically 20 to 30% too narrow, by our tests."], "values": {"trapping_energy_eV": 0.0}, "structure": {"cell": {"a": 3.293, "c": 4.661}, "sites": [["B", "2g", 0, 0.5, 0.2624], ["As", "1a", 0, 0, 0], ["P", "1c", 0.5, 0.5, 0.5]], "relaxed_in": "r²SCAN", "starting_structure": "a calculated one from the Alexandria database"}, "ground_state": {"method": "r²SCAN", "program": "our DFT code", "energy_above_hull_meV_per_atom": 29, "magnetic_order": "none"}, "notes_on_the_results": {"notes": ["The supercell has 68 atoms, and its images lie 9.9 Å apart. In that cell, at one mean-value k-point, away from Γ, VASP relaxed four starting distortions with PBEsol, in which none bound the hole, and then the likeliest of them with r²SCAN. In r²SCAN, at that k-point, the undistorted cell's highest filled orbital is 49% on B, 32% on As and 19% on P, counting only what lies within spheres about the atoms.", "No self-trapped hole was found. From the likeliest starting structure it spread too far to count as localised in both functionals, even when the forces that it exerts on the atoms were artificially increased. So the trapping energy is given as 0. A large polaron, wider than the cell, isn't ruled out."]}, "run_times": {"this_property": ["Our DFT code, r²SCAN single point (4 atoms, 245 k-points): 5 s on 4 vCPUs (Intel Xeon).", "Our DFT code, r²SCAN DFPT Γ-point phonons, permittivity and Born charges with their ground state (4 atoms, 490 k-points, 1,690-point k-mesh for the density and further k-points of its own for the field's response): 53 s on 4 vCPUs (AMD EPYC)."]}}